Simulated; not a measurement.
{"formula": "Y2Co2Ru", "space_group": "C2/c", "property": "Mössbauer parameters", "of": {"nucleus": "99Ru"}, "method": {"name": "r²SCAN", "program": "dft", "known_error": "In our tests its isomer shifts missed 11 measured ones by 0.06 mm/s on average, of a range of 1.9."}, "notes": ["The parameters are for atoms at rest. Velocities are for the γ ray of 89.4 keV. The coupling is eQVzz, for the excited level's tabulated quadrupole moment Q of +231 mb (Stone, IAEA, INDC(NDS)-0833, 2021).", "The hyperfine field rests on the calculated magnetic order, leaves out its orbital and dipolar parts, which can be as large, and isn't given as a value. In our tests on two oxides, with parallel spins, it was 0.9 and 2.9 times the measured one.", "The isomer shift is against Ru metal, from the density at the nucleus by a straight line that is fitted to the measured shifts of 11 sites. Four of those are complex ions, which we calculated in salts of our own choice. We haven't compared this nucleus's calculated couplings with measured ones.", "The gradients are those of the magnetic state, whose order, uneven filling of the orbitals or slight distortion can give a site a gradient or an asymmetry that the structure's symmetry forbids.", "The remaining notes are on the crystal's structure and ground state.", "r²SCAN puts the magnetic metals Cr, Fe and Co too low in energy beside many of their compounds, so one that has been made can seem unstable, most of all where that element is among its competing phases.", "r²SCAN can give a metal moments that are too large, or that the real one lacks, and can choose the wrong order."], "caution": "The crystal's structure or ground state is in some doubt; see the notes after the results.", "values": {"sites": {"Ru": {"isomer_shift_mm_per_s": 0.08, "quadrupole_coupling_mm_per_s": -0.26, "Vzz_1e21_V_per_m2": -3.31, "asymmetry": 0.57, "Vzz_axis": "towards a neighbouring Co", "contact_hyperfine_field_T": null}}}, "structure": {"cell": {"a": 8.904, "b": 5.547, "c": 7.654, "beta": 102.45}, "sites": [["Y", "8f", 0.152, 0.1227, 0.1528], ["Co", "8f", 0.1335, 0.3662, 0.5013], ["Ru", "4e", 0, 0.6198, 0.25]], "relaxed_in": "r²SCAN", "starting_structure": "a calculated one from the Alexandria database"}, "ground_state": {"method": "r²SCAN", "program": "dft", "energy_above_hull_meV_per_atom": 64, "magnetic_order": "ferromagnetic"}, "notes_on_the_results": {"notes": ["At Ru the calculation gives a contact hyperfine field of −28.5 T, counted as positive along the crystal's net spin moment.", "By Löwdin's projections, Ru's d orbitals hold 7.51 electrons, and dxy + dx²−y² − (dxz + dyz)/2 − dz² is +0.10, with z along the axis of Vzz. These counts move charge from anions to cations, so they compare only between sites with like neighbours, and to about 0.03 electron. A positive imbalance makes Vzz more positive, but uneven p orbitals, which aren't counted, often outweigh it.", "The remaining notes are on the crystal's structure and ground state.", "The ground state leaves out spin–orbit coupling, which is strong on Ru, and can change or remove the moments, and with them the order and any gap."]}, "run_times": {"this_property": ["r²SCAN single point with electric field gradients, 2 runs (10 atoms, spin-polarised): 91 s (1,008 k-points) and 3.2 min (2,304 k-points) on 16 vCPUs (AMD EPYC).", "r²SCAN single point (10 atoms, 540 k-points, spin-polarised): 64 s on 16 vCPUs (AMD EPYC).", "Together these used 92 vCPU-minutes."]}}